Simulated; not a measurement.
{"formula": "Ca3GdTi4O12", "space_group": "Pm", "property": "Mössbauer parameters", "of": {"nucleus": "155Gd"}, "method": {"name": "r²SCAN", "program": "dft", "known_error": "In our tests its isomer shifts missed 17 measured ones by 0.02 mm/s on average, of a range of 0.7."}, "notes": ["The parameters are for atoms at rest. Velocities are for the γ ray of 86.5 keV. They are calculated without the U, on the structure and in the magnetic order that r²SCAN+U gave. The coupling is eQVzz, for the ground level's tabulated quadrupole moment Q of +1270 mb (Stone, IAEA, INDC(NDS)-0833, 2021).", "The isomer shift is against a source in SmPd₃, from the density at the nucleus by a straight line that is fitted to the measured shifts of 17 sites. Thirteen of those sites are in closely related silicides, and none is in an oxide. In our tests on three metals, Vzz was 0.4 to 1.6 times the measured one.", "Spin–orbit coupling is left out, which can move the gradients at and beside Gd. In our tests it moved some heavy elements' by next to nothing, and Bi's in Bi₂Se₃ by over half.", "The gradients are those of the magnetic state, whose order, uneven filling of the orbitals or slight distortion can give a site a gradient or an asymmetry that the structure's symmetry forbids.", "The remaining notes are on the crystal's structure and ground state.", "r²SCAN+U can choose the wrong magnetic order, or give one to a crystal that really has none."], "caution": "The crystal's structure or ground state is in some doubt; see the notes after the results.", "values": {"sites": {"Gd": {"isomer_shift_mm_per_s": 0.59, "quadrupole_coupling_mm_per_s": -4.44, "Vzz_1e21_V_per_m2": -10.1, "asymmetry": 0.42, "Vzz_axis": "at 55° to its shortest bond (to O)"}}}, "structure": {"cell": {"a": 5.375, "b": 7.664, "c": 5.49, "beta": 90.16}, "sites": [["Ca", "1a", 0, 0, 0], ["Ca", "1a", 0.4816, 0, 0.4982], ["Ca", "1b", 0.5027, 0.5, 0.5914], ["Gd", "1b", 0.9817, 0.5, 0.0986], ["Ti", "2c", 0.4898, 0.2473, 0.0436], ["Ti", "2c", 0.9936, 0.2475, 0.5473], ["O", "1a", 0.5706, 0, 0.068], ["O", "1a", 0.9098, 0, 0.5661], ["O", "1b", 0.0741, 0.5, 0.522], ["O", "1b", 0.4035, 0.5, 0.0214], ["O", "2c", 0.1952, 0.2122, 0.2492], ["O", "2c", 0.2875, 0.2072, 0.7508], ["O", "2c", 0.703, 0.2977, 0.3318], ["O", "2c", 0.7897, 0.296, 0.8403]], "relaxed_in": "r²SCAN+U (U = 1.4 eV on Ti)", "starting_structure": "a guess, made by putting other elements into another crystal's structure, and relaxing or resizing it with learned potentials"}, "ground_state": {"method": "r²SCAN+U", "program": "dft", "energy_above_hull_meV_per_atom": 0, "magnetic_order": "ferromagnetic"}, "notes_on_the_results": {"notes": ["No hyperfine field is given, since in our tests at Eu and Gd its contact part was 3 to 8 times the whole measured field.", "The remaining notes are on the crystal's structure and ground state.", "The electrons with a U may settle in several states, and this is the lowest that a search found in this cell.", "The ground state's Fermi level lies about 0.6 eV above a gap of about 2.8 eV, with 1 electron between them for every 20 atoms.", "The crystal comes out as a metal with its U, which suits insulators: a U favours moments, and an order of charges or orbitals that would open a gap can be missed."]}, "run_times": {"this_property": ["r²SCAN single point (20 atoms, 36 k-points, spin-polarised): 61 s on 4 vCPUs (AMD EPYC).", "r²SCAN single point (20 atoms, 392 k-points, spin-polarised): 2.4 min on 16 vCPUs (AMD EPYC).", "r²SCAN single point with electric field gradients, 2 runs (20 atoms, spin-polarised): 2.7 min (392 k-points) and 5.4 min (840 k-points) on 16 vCPUs (AMD EPYC).", "Together these used 2.9 vCPU-hours."]}}